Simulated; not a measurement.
{"property": "hyperfine couplings of a paramagnetic defect, as ESR and ENDOR would see them", "host": "silicon", "formula": "Si", "defect": "Sc on a site of Si", "symbol": "Sc_Si", "charge": 0, "spin_S": "1/2", "method": "Every coupling is calculated by DFT, and not measured, in the plane-wave PAW program VASP 6.6.1 (a patched build), with the tensors as in Szász, Hornos, Marsman and Gali (Phys. Rev. B 88, 075202). Each is under its method's name: the screened hybrid HSE06; DD-PBE0, an unscreened hybrid with a share of 1/ε∞ = 0.089 of exact exchange (with ε∞ from HSE06 in our DFT code); the meta-GGA r²SCAN; or the GGA PBEsol. With less exact exchange a trapped carrier tends to spread further. The cell has 216 sites, on r²SCAN's lattice from our DFT code, with the Γ point alone, a cutoff of 400 eV and the PAW files Sc_sv and Si_GW. The starting structure and the spin came from an earlier search over sites, shapes and spins, in r²SCAN and HSE06 in our DFT code. That state was first relaxed more tightly in HSE06 in that program. HSE06 relaxed it at that spin, aiming at forces under 0.05 eV/Å. Each method was then made self-consistent at that one structure and spin, from HSE06's orbitals. To show the one k-point's error, which is probably smaller in the hybrids, PBEsol was also run on a 2×2×2 Monkhorst–Pack mesh. The contact term includes VASP's perturbative term for the core's polarisation at Sc, which VASP finds with a GGA's potential in every method. It leaves out the frozen core's polarisation at Si. The calculation is scalar-relativistic, with no spin–orbit coupling, and so has no g shift and no orbital term. It has no vibrations either. Nuclear spins, moments and abundances are from EasySpin's table, after Stone (IAEA INDC(NDS)-0658 and 0650).", "lab_check": "For nuclei other than transition-metal guests' own, the method passed its check against 73 measured couplings of 45 centres: HSE06's median error in a coupling's size was 7%, with 65 within 30%. DD-PBE0's was 7%, r²SCAN's 10% and PBEsol's 19%. HSE06's median error in 16 measured quadrupole couplings' sizes was 8%, and 58 of 71 centres had the point group of their source's model. Signs weren't checked, and many of the measured values were read from abstracts or from others' tables. Another 8 measured centres have no finished calculation.", "known_error": "In tests in HSE06 on a few centres, the largest coupling of the atom with the most spin changed by up to 7% in a cell twice as large (5 centres, in SiC, AlN, Si₃N₄ and HfO₂), by up to 3% with a higher cutoff and finer grids (9 centres), and by under 1% when relaxed further (10). In the first two of those tests, weaker couplings changed by up to 11% and 6%. All of those were at the Γ point. For five more centres in smaller cells of InGaZnO₄, In₂O₃ and ZnO, three of them at a mean-value point, the higher cutoff and finer grids changed none by over 4%. In narrower gaps the spin reaches further, and the errors are larger: for Se⁺ in Si, in PBEsol, 512 sites on a mesh changed the nearest Si's coupling by about 20%, and a weaker one by over a factor of two. Each PAW file was tested on a few small radicals or free ions, against all-electron X2C in PySCF in the same functional, with the coupling's operator by our own code. Each isotope below has VASP's error in a for the worst test with s-like spin, and for the worst with pure p or d spin, whose a comes from polarisation alone, where there was such a test. Those errors are percentages of the all-electron HSE06 value, and a positive one lies on the side away from zero. With p or d spin, much of r²SCAN's and PBEsol's difference from HSE06 in a is this error in the core's treatment, so b and the atoms' spins compare the functionals more fairly. The field gradients weren't tested in that way. Quadrupole couplings of B, Zn, Ga, Ge and In may be somewhat off. Searching 47 defects again, with three times the random moves, found a state that was over 0.1 eV lower at 5 of their 154 stable charges (3%), all in oxides.", "definitions": "Couplings are for H = S·A·I, with the state's whole spin S, and include the sign of the isotope's magnetic moment. The isotropic part a is the contact term. The axial part b is half of the dipolar principal value of largest size, so an axial tensor has a + 2b along its axis and a − b across it. At g = 2, 28.0 MHz splits a line by 1 mT. Vzz is the electric field gradient's principal value of largest size, and η is |Vxx − Vyy|/|Vzz|. In the methods other than HSE06, b and Vzz are from the principal values whose axes lie nearest to HSE06's. An atom's spin is the net spin, in electrons, of all the space that is nearer to it than to any other atom, so a vacancy's is shared among its neighbours. The parts by angular momentum are those within its PAW sphere, which misses much of a diffuse orbital and can take in some of a neighbour's. Places are in Å from the defect's middle. They and the axes are in the Cartesian frame of the primitive cell below. A small v is a vacancy.", "notes": ["In PBEsol the largest coupling of the atom with the most spin differs between the one k-point and the mesh by 34% of the larger, so the other methods' values may be rough too."], "structure_in_HSE06": {"in_words": "One Sc lies 0.36 Å from a 4-fold site of Si, with 4 Si at 2.62 to 2.67 Å.", "atoms_as_element_x_y_z_spin": ["Sc 0.00 0.00 0.00 0.18", "Si 1.64 -1.64 1.21 0.01", "Si -1.21 -1.64 -1.64 0.01", "Si 1.64 1.21 -1.64 0.01", "Si -1.54 1.54 1.54 0.40"]}, "spin_on_all_atoms_by_element": {"HSE06": {"Sc": 0.18, "Si": 0.82}, "DD-PBE0": {"Sc": 0.18, "Si": 0.82}, "r²SCAN": {"Sc": 0.19, "Si": 0.81}, "PBEsol": {"Sc": 0.14, "Si": 0.86}, "PBEsol on the mesh": {"Sc": 0.18, "Si": 0.83}}, "isotopes": {"⁴⁵Sc": {"I": "7/2", "γ/2π_MHz/T": 10.359, "Q_barn": -0.22, "natural_abundance_percent": 100.0, "tests_on_radicals": {"with pure d spin": {"all_electron_a_in_HSE06_MHz": -230, "VASP's_error_percent": {"HSE06": 3, "r²SCAN": -24, "PBEsol": 4}}, "with s-like spin": {"all_electron_a_in_HSE06_MHz": 1569, "VASP's_error_percent": {"HSE06": -4, "r²SCAN": 1, "PBEsol": -4}}, "VASP's_error_in_b_in_HSE06_percent": 13}}, "²⁹Si": {"I": "1/2", "γ/2π_MHz/T": -8.465, "natural_abundance_percent": 4.6832, "tests_on_radicals": {"with s-like spin": {"all_electron_a_in_HSE06_MHz": -416, "VASP's_error_percent": {"HSE06": 1, "r²SCAN": -5, "PBEsol": 2}}, "with pure p spin": {"all_electron_a_in_HSE06_MHz": -145, "VASP's_error_percent": {"HSE06": 3, "r²SCAN": -15, "PBEsol": 8}}, "VASP's_error_in_b_in_HSE06_percent": -1}}}, "about_the_shells": "No symmetry was imposed on the runs. The approximate point group has those of the crystal's operations that keep the nearby atoms within 0.07 Å (0.2 Å in a flexible network, if its bonds match), and the main spins and their couplings within 15%, in HSE06 or on a mesh if one was run. Spins and tensors are averaged over it, since the supercell and its k-point often have less symmetry than the defect. Where they split like nuclei by more than that, the group found is too low. A shell is the nuclei of one element that lie about as far from the defect's middle and whose principal values match within about 5% of the largest, by symmetry or by chance. Its values are their mean, and its place, neighbours and axis are those of one of them. Only the defect's own atoms, those with the most spin and the most strongly coupled are given, and none that lies nearly as close to the defect's image in the next cell. The values are for one frozen structure, whose spin can be gathered on fewer atoms than ESR finds. A real centre that hops or tunnels between like distortions shows their average, and one on another of the host's sites may differ.", "approximate_point_group": "C3v", "shells": [{"nucleus": "⁴⁵Sc", "count": 1, "role": "the defect's own", "caution": "Some of these results are doubtful; see the notes after them.", "place_Å": "0.00 0.00 0.00", "from_the_nearest_atom_with_the_most_spin_Å": 2.67, "neighbours": "4 Si at 2.62 to 2.67 Å", "spin_on_each_atom": {"HSE06": 0.183, "DD-PBE0": 0.176, "r²SCAN": 0.19, "PBEsol": 0.142, "PBEsol on the mesh": 0.175}, "spin_in_its_sphere_in_HSE06": {"s": 0.005, "p": 0.023, "d": 0.12}, "isotropic_a_MHz": {"HSE06": 37.4, "r²SCAN": 70.5}, "core's_part_of_a_in_HSE06_MHz": -20.9, "axial_b_MHz": {"HSE06": 24.4, "DD-PBE0": 20.5, "r²SCAN": 21.0, "PBEsol": 13.3, "PBEsol on the mesh": 20.1}, "principal_values_in_HSE06_MHz": [86.2, 13.0, 13.0], "axis_of_b_in_HSE06": "0.58 -0.58 -0.58", "quadrupole_coupling_eQVzz/h_MHz": {"HSE06": -1.46, "DD-PBE0": 0.76, "r²SCAN": 0.92, "PBEsol": 3.54, "PBEsol on the mesh": 0.48}, "η_in_HSE06": 0.0, "notes_on_the_results": {"caution": ["Between the one k-point and the mesh, PBEsol differs by over a third in this shell's largest hyperfine coupling, so every method is rough there."]}}, {"nucleus": "²⁹Si", "count": 1, "role": "the one with the most spin in HSE06", "caution": "Some of these results are doubtful; see the notes after them.", "place_Å": "-1.54 1.54 1.54", "neighbours": "3 Si at 2.32 Å and 1 Sc at 2.67 Å", "spin_on_each_atom": {"HSE06": 0.399, "DD-PBE0": 0.321, "r²SCAN": 0.343, "PBEsol": 0.198, "PBEsol on the mesh": 0.295}, "spin_in_its_sphere_in_HSE06": {"s": 0.012, "p": 0.158, "d": 0.002}, "isotropic_a_MHz": {"HSE06": -79.3, "DD-PBE0": -54.5, "r²SCAN": -88.5}, "axial_b_MHz": {"HSE06": -50.0, "DD-PBE0": -40.9, "r²SCAN": -43.2, "PBEsol": -25.4, "PBEsol on the mesh": -37.8}, "principal_values_in_HSE06_MHz": [-179, -29.3, -29.3], "axis_of_b_in_HSE06": "0.58 -0.58 -0.58", "notes_on_the_results": {"caution": ["Between the one k-point and the mesh, PBEsol differs by over a third in this shell's largest hyperfine coupling, so every method is rough there."]}}, {"nucleus": "²⁹Si", "count": 3, "caution": "Some of these results are doubtful; see the notes after them.", "place_Å": "-3.91 3.91 1.15", "from_the_nearest_atom_with_the_most_spin_Å": 3.38, "neighbours": "4 Si at 2.35 to 2.36 Å", "spin_on_each_atom": {"HSE06": 0.036, "DD-PBE0": 0.032, "r²SCAN": 0.031, "PBEsol": 0.024, "PBEsol on the mesh": 0.034}, "spin_in_its_sphere_in_HSE06": {"s": 0.003, "p": 0.012, "d": 0.003}, "isotropic_a_MHz": {"HSE06": -22.2, "DD-PBE0": -16.8, "r²SCAN": -21.8, "PBEsol": -10.2, "PBEsol on the mesh": -17.6}, "axial_b_MHz": {"HSE06": -4.48, "DD-PBE0": -3.93, "r²SCAN": -4.03, "PBEsol": -2.69, "PBEsol on the mesh": -3.82}, "principal_values_in_HSE06_MHz": [-31.2, -18.4, -17.1], "axis_of_b_in_HSE06": "0.59 -0.59 -0.54", "notes_on_the_results": {"caution": ["Between the one k-point and the mesh, PBEsol differs by over a third in this shell's largest hyperfine coupling, so every method is rough there."]}}, {"nucleus": "²⁹Si", "count": 3, "place_Å": "-5.26 -0.22 5.26", "from_the_nearest_atom_with_the_most_spin_Å": 5.55, "neighbours": "4 Si at 2.35 to 2.36 Å", "spin_on_each_atom": {"HSE06": 0.023, "DD-PBE0": 0.021, "r²SCAN": 0.022, "PBEsol": 0.017, "PBEsol on the mesh": 0.021}, "spin_in_its_sphere_in_HSE06": {"s": 0.002, "p": 0.009}, "isotropic_a_MHz": {"HSE06": -15.6, "DD-PBE0": -13.8, "r²SCAN": -16.1, "PBEsol": -11.8, "PBEsol on the mesh": -15.2}, "axial_b_MHz": {"HSE06": -3.09, "DD-PBE0": -2.82, "r²SCAN": -2.91, "PBEsol": -2.11, "PBEsol on the mesh": -2.68}, "principal_values_in_HSE06_MHz": [-21.8, -12.8, -12.3], "axis_of_b_in_HSE06": "0.63 0.45 -0.63"}, {"nucleus": "²⁹Si", "count": 3, "caution": "Some of these results are doubtful; see the notes after them.", "place_Å": "0.27 2.57 2.57", "from_the_nearest_atom_with_the_most_spin_Å": 2.32, "neighbours": "4 Si at 2.32 to 2.36 Å", "spin_on_each_atom": {"HSE06": 0.015, "DD-PBE0": 0.018, "r²SCAN": 0.013, "PBEsol": 0.018, "PBEsol on the mesh": 0.021}, "spin_in_its_sphere_in_HSE06": {"s": -0.001, "d": 0.004}, "isotropic_a_MHz": {"HSE06": 7.21, "DD-PBE0": 3.96, "r²SCAN": 0.45, "PBEsol": -0.23, "PBEsol on the mesh": 2.55}, "axial_b_MHz": {"HSE06": -2.71, "DD-PBE0": -2.75, "r²SCAN": -2.73, "PBEsol": -2.34, "PBEsol on the mesh": -2.69}, "principal_values_in_HSE06_MHz": [11.4, 8.43, 1.79], "axis_of_b_in_HSE06": "-0.38 0.65 0.65", "notes_on_the_results": {"caution": ["Between the one k-point and the mesh, PBEsol differs by over a third in this shell's largest hyperfine coupling, so every method is rough there."]}}, {"nucleus": "²⁹Si", "count": 3, "place_Å": "-6.61 1.16 6.61", "from_the_nearest_atom_with_the_most_spin_Å": 7.18, "neighbours": "4 Si at 2.35 to 2.36 Å", "spin_on_each_atom": {"HSE06": 0.009, "DD-PBE0": 0.009, "r²SCAN": 0.009, "PBEsol": 0.009, "PBEsol on the mesh": 0.01}, "spin_in_its_sphere_in_HSE06": {"p": 0.003}, "isotropic_a_MHz": {"HSE06": -3.65, "DD-PBE0": -3.08, "r²SCAN": -4.41, "PBEsol": -2.66, "PBEsol on the mesh": -4.01}, "axial_b_MHz": {"HSE06": -1.18, "DD-PBE0": -1.28, "r²SCAN": -1.32, "PBEsol": -1.33, "PBEsol on the mesh": -1.27}, "principal_values_in_HSE06_MHz": [-6.0, -2.57, -2.37], "axis_of_b_in_HSE06": "0.64 -0.44 -0.64"}], "agreement_between_methods": {"about": "Each is against HSE06. The overlap is 1 − Σ|s − s′|/Σ(|s| + |s′|) over all atoms, and is 1 where their spins are the same. The counts and the mean are over the shells above that have a principal value of 5 MHz or more in HSE06, and the mean is of the changes' sizes, in the principal value whose axis lies nearest to that of HSE06's largest.", "DD-PBE0": {"overlap_of_the_atoms'_spins": 0.9, "shells_with_the_same_sign_of_a": "6 of 6", "same_strongest_shell": true, "mean_change_in_the_largest_principal_value_percent": 21}, "r²SCAN": {"overlap_of_the_atoms'_spins": 0.92, "shells_with_the_same_sign_of_a": "6 of 6", "same_strongest_shell": true, "mean_change_in_the_largest_principal_value_percent": 19}, "PBEsol": {"overlap_of_the_atoms'_spins": 0.71, "shells_with_the_same_sign_of_a": "5 of 6", "same_strongest_shell": true, "mean_change_in_the_largest_principal_value_percent": 47}}, "host_crystal": {"space_group": "Fd-3m", "primitive_cell_Å": ["0.0000 2.7221 -2.7221", "-2.7221 -2.7221 0.0000", "0.0000 2.7221 2.7221"], "supercell_matrix": [[-3, -6, -3], [-3, 0, 3], [-3, 0, -3]], "nearest_image_Å": 16.3}, "run_times": ["a rough start in PBEsol or PBEsol+U, an HSE06 relaxation, and the couplings in HSE06 and then in the three other methods, and in PBEsol on a mesh, in VASP (216 atoms): 2,843 s on 32 vCPUs (Intel Xeon)."]}